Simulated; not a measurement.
{"formula": "Ba5SnS6", "space_group": "C2/m", "property": "lattice thermal conductivity", "of": {"temperature_K": 300}, "method": {"name": "harmonic phonons by finite displacements in r²SCAN+rVV10", "program": "Our DFT code for the forces and phonopy 4.13 for the interpolation, with our own scripts for the force constants and sums", "known_error": "In our tests of r²SCAN, 11 of 136 crystals with a measured structure had an imaginary mode, and in 7 crystals whose lowest mode was at 20i to 73i cm⁻¹, VASP's lay within 9 cm⁻¹ of it."}, "notes": ["Wavevectors q are in the reciprocal axes of the conventional cell. After ≡ comes the shortest equivalent one.", "The values leave out spin–orbit coupling.", "The remaining notes are on the crystal's structure and ground state.", "The gap in r²SCAN+rVV10 is typically 20 to 30% too narrow, by our tests."], "values": {"conductivity_W_per_m_K": null}, "structure": {"cell": {"a": 7.722, "b": 13.371, "c": 7.716, "beta": 109.48}, "sites": [["Ba", "2a", 0, 0, 0], ["Ba", "4g", 0, 0.3341, 0], ["Ba", "4h", 0, 0.1668, 0.5], ["Sn", "2d", 0, 0.5, 0.5], ["S", "4i", 0.2583, 0, 0.744], ["S", "8j", 0.2431, 0.3384, 0.7445]], "relaxed_in": "r²SCAN+rVV10", "starting_structure": "a calculated one from the Alexandria database"}, "ground_state": {"method": "r²SCAN+rVV10", "program": "our DFT code", "energy_above_hull_meV_per_atom": 55, "magnetic_order": "none"}, "notes_on_the_results": {"notes": ["No conductivity was calculated, since the Boltzmann equation needs every phonon to be real.", "There are imaginary modes at 6 of the 6 wavevectors that were calculated. The lowest calculated mode is 48i cm⁻¹ at the zone-boundary point q = (1, 0, 0) ≡ (0, 1, 0). It has 52% of its kinetic energy on Sn, 32% on S and 16% on Ba. Sn moves furthest. So the crystal would distort at 0 K, unless zero-point motion prevents it. Heat can make such a structure stable, which harmonic phonons can't show."]}, "run_times": {"this_property": ["Our DFT code, r²SCAN+rVV10 single point (12 atoms, 4×4×4 k-mesh): 20 s on 4 vCPUs (AMD EPYC).", "Our DFT code, r²SCAN+rVV10 single point, 98 runs: from 7 s (12 atoms, 4×4×4 k-mesh) to 25 s (24 atoms, 32 k-points) on 16 vCPUs (AMD EPYC), summing to 26 min.", "Our DFT code, r²SCAN DFPT permittivity and Born charges with their ground state (12 atoms, 36 k-points, further k-points of its own for the field's response): 19 s on 16 vCPUs (AMD EPYC).", "phonopy, phonon spectrum and thermal properties from given force constants (12 atoms): 3 s on 4 vCPUs (AMD EPYC).", "phonopy, phonon density of states from given force constants (12 atoms): 2 s on 4 vCPUs (AMD EPYC).", "Together these used 7.0 vCPU-hours."]}}